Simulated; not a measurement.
{"formula": "Cs3PuCl7", "space_group": "Cm", "property": "electric field gradients and quadrupole couplings", "method": {"name": "r²SCAN+U (U = 1 eV on Pu)", "program": "dft", "known_error": "In our tests on 74 crystals, none a known magnet or with a U, 83 quadrupole couplings lay typically 10% from the measured ones, but small ones can be far off, and in four salts with nearly degenerate d orbitals Fe's Mössbauer splittings were mostly 1.6 to 3 times too large."}, "notes": ["The gradients are for atoms at rest. Vzz is the tensor's principal value of largest size. A coupling is the size of eQVzz/h, for the isotope's tabulated quadrupole moment Q (Stone, IAEA, INDC(NDS)-0833, 2021). A site's number counts its element's sites in the structure's order.", "Spin–orbit coupling is left out, which can move the gradients at and beside Pu. In our tests it moved some heavy elements' by next to nothing, and Bi's in Bi₂Se₃ by over half.", "The gradients are those of the magnetic state, whose order, uneven filling of the orbitals or slight distortion can give a site a gradient or an asymmetry that the structure's symmetry forbids. Where it makes a site's atoms differ, the largest is given. An NQR line leaves out the hyperfine field of that order, which would split it.", "The remaining notes are on the crystal's structure and ground state.", "r²SCAN+U can choose the wrong magnetic order, or give one to a crystal that really has none."], "caution": "The crystal's structure or ground state is in some doubt; see the notes after the results.", "values": {"sites": {"Cs1": {"Vzz_1e21_V_per_m2": -4.1, "asymmetry": 0.43, "isotope": "133Cs", "quadrupole_coupling_size_MHz": 0.34, "highest_NQR_line_MHz": 0.071}, "Cs2": {"Vzz_1e21_V_per_m2": 9.7, "asymmetry": 0.64, "isotope": "133Cs", "quadrupole_coupling_size_MHz": 0.804, "highest_NQR_line_MHz": 0.165}, "Pu": {"Vzz_1e21_V_per_m2": null}, "Cl1": {"Vzz_1e21_V_per_m2": 5.7, "asymmetry": 0.39, "Vzz_axis": "towards a neighbouring Pu", "isotope": "35Cl", "quadrupole_coupling_size_MHz": 11.3, "highest_NQR_line_MHz": 5.77}, "Cl2": {"Vzz_1e21_V_per_m2": 5.62, "asymmetry": 0.28, "Vzz_axis": "towards a neighbouring Pu", "isotope": "35Cl", "quadrupole_coupling_size_MHz": 11.1, "highest_NQR_line_MHz": 5.62}, "Cl3": {"Vzz_1e21_V_per_m2": -1.45, "asymmetry": 0.3, "Vzz_axis": "towards a neighbouring Cs", "isotope": "35Cl", "quadrupole_coupling_size_MHz": 2.86, "highest_NQR_line_MHz": 1.45}, "Cl4": {"Vzz_1e21_V_per_m2": 5.25, "asymmetry": 0.22, "Vzz_axis": "towards a neighbouring Pu", "isotope": "35Cl", "quadrupole_coupling_size_MHz": 10.4, "highest_NQR_line_MHz": 5.22}, "Cl5": {"Vzz_1e21_V_per_m2": 5.36, "asymmetry": 0.17, "Vzz_axis": "towards a neighbouring Pu", "isotope": "35Cl", "quadrupole_coupling_size_MHz": 10.6, "highest_NQR_line_MHz": 5.32}}}, "structure": {"cell": {"a": 9.464, "b": 10.11, "c": 9.27, "beta": 109.78}, "sites": [["Cs", "2a", 0, 0, 0], ["Cs", "4b", 0.0864, 0.2622, 0.5427], ["Pu", "2a", 0.5006, 0, 0.0622], ["Cl", "2a", 0.3817, 0, 0.283], ["Cl", "2a", 0.5992, 0, 0.8301], ["Cl", "2a", 0.8841, 0, 0.6135], ["Cl", "4b", 0.1872, 0.3194, 0.2139], ["Cl", "4b", 0.3087, 0.1773, 0.9103]], "relaxed_in": "r²SCAN+U (U = 1 eV on Pu)", "starting_structure": "a calculated one from the Alexandria database"}, "ground_state": {"method": "r²SCAN+U", "program": "dft", "energy_above_hull_meV_per_atom": 48, "magnetic_order": "ferromagnetic", "kind_of_order_is_decided_in_this_method": false}, "notes_on_the_results": {"notes": ["In 10²¹ V/m², Vzz comes out as −27.6 (asymmetry 0.33) at Pu. That isn't given as a value, since the f shell may be partly filled, and this calculation can't be relied on for which of its orbitals are filled.", "By Löwdin's projections, Cl1's p orbital along the axis of Vzz holds 1.75 electrons, and the two across it 1.82 each on average; Cl2's p orbital along the axis of Vzz holds 1.71 electrons, and the two across it 1.83 each on average; Cl5's p orbital along the axis of Vzz holds 1.71 electrons, and the two across it 1.82 each on average. These counts move charge from anions to cations, so they compare only between sites with like neighbours, and to about 0.03 electron. In our tests an imbalance of under 0.2 electron followed the gradient poorly.", "The remaining notes are on the crystal's structure and ground state.", "The ground state's moments on plutonium are the spins alone, without the orbital moments that spin–orbit coupling brings. The real moments on plutonium, and their order, may be quite different, or they may vanish.", "The magnetic order is undecided, since the lowest states are too close to rank with confidence.", "The electrons with a U may settle in several states, and this is the lowest that a search found in this cell."]}, "run_times": {"this_property": ["r²SCAN+U single point with electric field gradients (11 atoms, 96 k-points, spin-polarised): 56 s on 16 vCPUs (Intel Xeon).", "r²SCAN+U single point (11 atoms, 96 k-points, spin-polarised): 74 s on 16 vCPUs (Intel Xeon).", "Together these used 35 vCPU-minutes."]}}